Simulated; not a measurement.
{"material": "amorphous HfMgO₃ on monolayer WSe₂", "family": "amorphous insulators on monolayer channels", "design": {"channel": "WSe2", "host": "Hf", "guest": "Mg", "share": 0.5, "nitrogen": 0}, "what": "one periodic stack of amorphous HfMgO₃ and monolayer WSe₂, with two interfaces", "formula": "Hf26Mg26W12H8O82Se24", "method": "A stack is periodic, with one perfect trigonal prismatic sheet of 12 formula units between the two faces of a film of the insulator. The film was melted and quenched alone by the learned potential PET-MAD, with every mass set to 25 u, and four hydrogens on each face, which extra anions balance (two H₂O in an oxide). Restraints kept it within 21 Å, the anions apart, and each hydrogen on an anion near its face. That potential, with D3's dispersion, laid the sheet on the film and set the stack's height. Then r²SCAN+rVV10 relaxed its atoms for up to about eight steps at Γ, and r²SCAN at one other k-point lined up the sheet and the film's middle by the potentials at their atoms. The insulator's edges are medians over 6 cells of the glass alone, which PET-MAD quenched and r²SCAN relaxed. They are from PBE0 with 1/ε∞ of exact exchange, in one snapshot of PET-MAD's zero-point and 300 K vibrations. The sheet is cut from the 2H crystal, as r²SCAN+rVV10 relaxes that. Its edges are the free sheet's in HSE06, each moved as spin–orbit coupling moves r²SCAN's. The code is our DFT code, but for the crystal, the spin–orbit shifts and the glass's ε∞, which are VASP's.", "check_against_measurements": {"summary": "This method failed its check, against 20 barriers for holes by photoemission on MoS₂ and WS₂ of one or more layers. A change of insulator was 1.31 eV off (root mean square), where 0.5 was allowed and predicting no change gives 1.28. The values were 1.0 eV off, and the worst, one each of TiO₂ and ZnO, 2.5 eV. Three changes of channel on silica were 0.95 eV off, against 0.57. Six conduction edges by internal photoemission were from 0.4 eV too low to 1.4 eV too high. These figures are from before hydrogen was tethered to the anions in the melt. The channel's gap, which the barrier for electrons subtracts, is unchecked, as are the density, the permittivity and the bonds.", "properties": {}}, "caveats": ["The barriers rest on the dipoles of the film's faces, which the potential and the assumed amount of hydrogen set, and the standard errors leave that out. The potential feels no long-range field, and nothing keeps a film unpolarised. So a stack's barriers are for the film's middle, between faces whose own can differ by 2 eV. An insulator that is grown on a sheet may meet it quite differently, and its screening of the sheet's gap isn't included.", "A stack has a gap if r²SCAN gives it over 0.3 eV at its one k-point. The others are averaged in, and the mean is unsound if they are the majority.", "By our own rule, a cell is partly crystallised if its cations' strongest Bragg peak is over half a perfect crystal's. Glassy ones have 0.15 to 0.4 of it, and some lie between.", "The hybrid's gaps of these glasses can miss those of real films by about 2 eV either way. Silica's is 9.9 eV against a measured 8.9 (Afanas'ev and Stesmans, 2000).", "The quick quench leaves defects in some films, such as molecules of water, or silicon with under four anions."], "this_stack": {"electron_barrier_ev": 2.421, "hole_barrier_ev": 1.984, "r2scan_gap_at_one_k_point_ev": 2.187}, "mean_of_all_stacks": {"electron_barrier_ev": 2.157, "hole_barrier_ev": 2.246, "percent_with_a_gap": 100.0}, "partly_crystallised": false, "strongest_bragg_peak_of_the_cations": 0.328, "closest_pair_across_without_hydrogen": {"atoms": "Se–Mg", "angstrom": 2.75}, "hydrogens_on_no_anion": 0, "oxygens_with_two_or_more_hydrogens": 0, "quench_ps": 14.4, "structure_from_learned_potential": {"lattice_angstrom": [[11.424, 0.0, 0.0], [-5.712, 9.894, 0.0], [0.0, 0.0, 23.306]], "sites_fractional": [["W", 0.1667, 0.668, 0.0636], ["Se", 0.8337, 0.3349, 0.9917], ["Se", 0.8325, 0.3317, 0.1345], ["W", 0.3326, 0.9993, 0.063], ["Se", 0.9993, 0.6667, 0.9932], ["Se", 1.0, 0.6666, 0.1357], ["W", 0.1644, 0.1652, 0.0631], ["Se", 0.8324, 0.8304, 0.9923], ["Se", 0.8331, 0.8351, 0.1357], ["W", 0.3335, 0.4999, 0.0631], ["Se", 0.999, 0.1652, 0.9909], ["Se", 0.9964, 0.1631, 0.1336], ["W", 0.4989, 0.8323, 0.0629], ["Se", 0.166, 0.5001, 0.9921], ["Se", 0.1643, 0.4983, 0.1333], ["W", 0.4978, 0.3338, 0.064], ["Se", 0.165, 0.9982, 0.9921], ["Se", 0.1676, 0.0006, 0.1349], ["W", 0.6652, 0.6669, 0.0648], ["Se", 0.3318, 0.3325, 0.9919], ["Se", 0.3296, 0.332, 0.1351], ["W", 0.8319, 0.9985, 0.0624], ["Se", 0.5003, 0.666, 0.992], ["Se", 0.498, 0.6668, 0.1356], ["W", 0.6674, 0.167, 0.0623], ["Se", 0.3322, 0.8325, 0.9917], ["Se", 0.3336, 0.8334, 0.1344], ["W", 0.8329, 0.5, 0.0643], ["Se", 0.4991, 0.1676, 0.9919], ["Se", 0.502, 0.168, 0.1329], ["W", 0.9994, 0.8333, 0.0644], ["Se", 0.6643, 0.5002, 0.9944], ["Se", 0.6654, 0.4992, 0.1359], ["W", 0.9979, 0.3304, 0.0628], ["Se", 0.6654, 0.9987, 0.991], ["Se", 0.666, 0.0004, 0.1333], ["O", 0.8541, 0.3372, 0.7956], ["Mg", 0.8045, 0.4402, 0.742], ["Mg", 0.6995, 0.3494, 0.3057], ["Mg", 0.9702, 0.8415, 0.6116], ["O", 0.1529, 0.2874, 0.509], ["O", 0.8791, 0.0548, 0.3374], ["O", 0.1571, 0.2587, 0.6188], ["Hf", 0.8854, 0.9899, 0.4228], ["O", 0.5571, 0.8877, 0.5226], ["O", 0.2596, 0.4077, 0.3983], ["Mg", 0.3165, 0.0382, 0.7648], ["O", 0.3104, 0.5167, 0.6], ["O", 0.4252, 0.6909, 0.4509], ["Hf", 0.0813, 0.1479, 0.689], ["O", 0.499, 0.4272, 0.4277], ["Hf", 0.6553, 0.5827, 0.6846], ["Hf", 0.4458, 0.1226, 0.402], ["Hf", 0.3907, 0.3935, 0.7665], ["O", 0.6509, 0.4799, 0.6096], ["O", 0.2012, 0.8385, 0.7724], ["Mg", 0.1809, 0.6905, 0.6418], ["O", 0.8192, 0.5323, 0.8822], ["Hf", 0.3141, 0.6007, 0.3614], ["Hf", 0.572, 0.729, 0.7888], ["Mg", 0.2348, 0.4335, 0.2358], ["O", 0.3769, 0.7813, 0.6138], ["O", 0.9674, 0.8413, 0.8234], ["O", 0.932, 0.6071, 0.7818], ["Mg", 0.7806, 0.6492, 0.8339], ["O", 0.7379, 0.7034, 0.7557], ["O", 0.7113, 0.934, 0.7614], ["O", 0.9433, 0.9491, 0.7288], ["O", 0.1132, 0.0663, 0.2909], ["O", 0.3865, 0.2175, 0.8037], ["O", 0.1187, 0.4786, 0.8181], ["Mg", 0.2546, 0.9486, 0.5109], ["O", 0.708, 0.7951, 0.8548], ["Hf", 0.5488, 0.9083, 0.4373], ["O", 0.5045, 0.6033, 0.3514], ["O", 0.553, 0.52, 0.8305], ["O", 0.7907, 0.3495, 0.3805], ["O", 0.5894, 0.0655, 0.3726], ["O", 0.7748, 0.2427, 0.2752], ["O", 0.783, 0.0959, 0.4483], ["O", 0.1574, 0.6129, 0.3961], ["Mg", 0.0754, 0.3259, 0.4375], ["Mg", 0.7003, 0.6334, 0.5571], ["O", 0.7969, 0.7811, 0.2898], ["O", 0.4516, 0.8189, 0.7899], ["O", 0.4513, 0.0562, 0.7042], ["Hf", 0.7653, 0.8999, 0.6779], ["O", 0.119, 0.8243, 0.6597], ["O", 0.9576, 0.5985, 0.2972], ["Mg", 0.8113, 0.1982, 0.6459], ["Hf", 0.3002, 0.2847, 0.4598], ["O", 0.3122, 0.3516, 0.2857], ["Hf", 0.7921, 0.2461, 0.5093], ["O", 0.3923, 0.0158, 0.5693], ["O", 0.1484, 0.6846, 0.867], ["Mg", 0.9249, 0.9681, 0.2762], ["O", 0.3114, 0.2126, 0.3764], ["O", 0.604, 0.9085, 0.2731], ["Hf", 0.5652, 0.6292, 0.4434], ["O", 0.7544, 0.7521, 0.6269], ["O", 0.8635, 0.6208, 0.6786], ["O", 0.398, 0.9468, 0.4529], ["O", 0.6103, 0.4127, 0.7344], ["O", 0.7949, 0.4253, 0.525], ["Mg", 0.2905, 0.0818, 0.2954], ["O", 0.5657, 0.7236, 0.6963], ["O", 0.0607, 0.2708, 0.254], ["O", 0.3787, 0.5644, 0.782], ["O", 0.5081, 0.2458, 0.3238], ["O", 0.669, 0.0023, 0.6556], ["O", 0.4212, 0.2235, 0.6253], ["O", 0.9542, 0.133, 0.8357], ["O", 0.4171, 0.3421, 0.5311], ["O", 0.7334, 0.6286, 0.4697], ["O", 0.6788, 0.5071, 0.3309], ["Hf", 0.1298, 0.228, 0.3328], ["O", 0.0044, 0.3193, 0.3599], ["Mg", 0.734, 0.4428, 0.4432], ["O", 0.9074, 0.6892, 0.5569], ["O", 0.7681, 0.3401, 0.6666], ["O", 0.3076, 0.9698, 0.3537], ["O", 0.0742, 0.1509, 0.4168], ["O", 0.2092, 0.5872, 0.5202], ["Mg", 0.5664, 0.2601, 0.6801], ["Mg", 0.4629, 0.9466, 0.3043], ["O", 0.5383, 0.6267, 0.5293], ["O", 0.9114, 0.236, 0.5725], ["Mg", 0.2495, 0.8136, 0.4019], ["O", 0.9389, 0.0087, 0.627], ["Mg", 0.3706, 0.6039, 0.6779], ["Hf", 0.7956, 0.1829, 0.3488], ["Hf", 0.4952, 0.2161, 0.5427], ["Mg", 0.9829, 0.4876, 0.3609], ["O", 0.1254, 0.7879, 0.4721], ["Hf", 0.9386, 0.7623, 0.4741], ["Hf", 0.2814, 0.0171, 0.6393], ["O", 0.4242, 0.8053, 0.3615], ["Mg", 0.0491, 0.1031, 0.5579], ["O", 0.3362, 0.1277, 0.4755], ["O", 0.2227, 0.6266, 0.7099], ["Hf", 0.8688, 0.9433, 0.8121], ["O", 0.9131, 0.6052, 0.4133], ["Hf", 0.4013, 0.6866, 0.5445], ["O", 0.2541, 0.574, 0.284], ["Mg", 0.5498, 0.9577, 0.7276], ["O", 0.9266, 0.8409, 0.3933], ["O", 0.601, 0.239, 0.4654], ["O", 0.2139, 0.0802, 0.7062], ["Mg", 0.3634, 0.3681, 0.6088], ["Mg", 0.6341, 0.7871, 0.3207], ["Hf", 0.1111, 0.4077, 0.5665], ["Mg", 0.536, 0.9723, 0.5919], ["O", 0.4339, 0.4592, 0.686], ["Hf", 0.2499, 0.6741, 0.7908], ["Hf", 0.9978, 0.293, 0.7874], ["Hf", 0.4636, 0.3981, 0.3409], ["Hf", 0.8533, 0.676, 0.3393], ["O", 0.0335, 0.5167, 0.6088], ["Hf", 0.846, 0.5003, 0.6082], ["O", 0.9416, 0.2055, 0.7076], ["O", 0.1512, 0.998, 0.5748], ["Hf", 0.0122, 0.7823, 0.7461], ["O", 0.1887, 0.2902, 0.7547], ["O", 0.9857, 0.391, 0.4848], ["O", 0.9348, 0.9362, 0.4983], ["Mg", 0.072, 0.5896, 0.4729], ["Mg", 0.9674, 0.5158, 0.8455], ["O", 0.6481, 0.1757, 0.5723], ["O", 0.6794, 0.83, 0.4087], ["O", 0.3762, 0.0047, 0.2474], ["H", 0.9975, 0.6148, 0.2596], ["H", 0.6388, 0.9394, 0.2352], ["H", 0.9799, 0.2782, 0.2557], ["H", 0.4207, 0.0436, 0.2118], ["H", 0.4728, 0.2519, 0.8225], ["H", 0.7525, 0.4662, 0.9071], ["H", 0.5151, 0.5194, 0.8676], ["H", 0.1418, 0.7653, 0.8684]]}, "structure_after_r2scan": {"lattice_angstrom": [[11.424, 0.0, 0.0], [-5.712, 9.894, 0.0], [0.0, 0.0, 23.306]], "sites_fractional": [["W", 0.1727, 0.6387, 0.0561], ["Se", 0.8405, 0.305, 0.9836], ["Se", 0.8386, 0.3012, 0.128], ["W", 0.3386, 0.9687, 0.0551], ["Se", 0.0034, 0.6351, 0.9856], ["Se", 0.0055, 0.6368, 0.1286], ["W", 0.1715, 0.1359, 0.0553], ["Se", 0.8392, 0.8016, 0.9839], ["Se", 0.8389, 0.8042, 0.1277], ["W", 0.3403, 0.4694, 0.0556], ["Se", 0.0056, 0.1365, 0.9832], ["Se", 0.0045, 0.1339, 0.1271], ["W", 0.5046, 0.8028, 0.0552], ["Se", 0.1723, 0.4706, 0.9846], ["Se", 0.1728, 0.4697, 0.1263], ["W", 0.5045, 0.3037, 0.0557], ["Se", 0.1709, 0.9683, 0.9836], ["Se", 0.173, 0.9702, 0.1272], ["W", 0.6721, 0.6367, 0.0563], ["Se", 0.3384, 0.3028, 0.9835], ["Se", 0.3375, 0.3015, 0.1276], ["W", 0.839, 0.9692, 0.0547], ["Se", 0.5058, 0.636, 0.9836], ["Se", 0.5055, 0.6373, 0.1276], ["W", 0.6742, 0.1372, 0.0547], ["Se", 0.3376, 0.8019, 0.9832], ["Se", 0.3401, 0.8046, 0.1277], ["W", 0.8384, 0.4688, 0.0571], ["Se", 0.5058, 0.1372, 0.9837], ["Se", 0.5078, 0.1374, 0.1252], ["W", 0.005, 0.8028, 0.0564], ["Se", 0.6721, 0.4696, 0.9852], ["Se", 0.671, 0.4693, 0.1284], ["W", 0.0043, 0.3012, 0.0558], ["Se", 0.672, 0.9692, 0.9829], ["Se", 0.6726, 0.97, 0.1262], ["O", 0.8644, 0.3364, 0.8003], ["Mg", 0.8184, 0.4432, 0.7458], ["Mg", 0.697, 0.3589, 0.3078], ["Mg", 0.9727, 0.8558, 0.6146], ["O", 0.1519, 0.2988, 0.5113], ["O", 0.8756, 0.0636, 0.3396], ["O", 0.1563, 0.2685, 0.6225], ["Hf", 0.8846, 0.0018, 0.4254], ["O", 0.5595, 0.904, 0.5233], ["O", 0.2576, 0.4219, 0.4012], ["Mg", 0.325, 0.0469, 0.7654], ["O", 0.3124, 0.5309, 0.6039], ["O", 0.4226, 0.7028, 0.4543], ["Hf", 0.0835, 0.152, 0.6917], ["O", 0.496, 0.4425, 0.4289], ["Hf", 0.6557, 0.5772, 0.6879], ["Hf", 0.4456, 0.1366, 0.4038], ["Hf", 0.4008, 0.3922, 0.7696], ["O", 0.6525, 0.4813, 0.6096], ["O", 0.2016, 0.8561, 0.7768], ["Mg", 0.1849, 0.6991, 0.6429], ["O", 0.8043, 0.5175, 0.8621], ["Hf", 0.3108, 0.6126, 0.3636], ["Hf", 0.5588, 0.7503, 0.7913], ["Mg", 0.2174, 0.4452, 0.2406], ["O", 0.3803, 0.8094, 0.6158], ["O", 0.9342, 0.8023, 0.8219], ["O", 0.0026, 0.6079, 0.7704], ["Mg", 0.7344, 0.6358, 0.839], ["O", 0.6958, 0.6843, 0.7604], ["O", 0.7205, 0.9438, 0.765], ["O", 0.9416, 0.9428, 0.7311], ["O", 0.1162, 0.0809, 0.292], ["O", 0.3796, 0.2114, 0.8091], ["O", 0.1298, 0.4829, 0.8231], ["Mg", 0.2538, 0.9647, 0.5117], ["O", 0.6942, 0.7928, 0.8577], ["Hf", 0.5445, 0.9197, 0.4386], ["O", 0.503, 0.6182, 0.3531], ["O", 0.5299, 0.4613, 0.8456], ["O", 0.7924, 0.3635, 0.3813], ["O", 0.5885, 0.0778, 0.3747], ["O", 0.7701, 0.2494, 0.2771], ["O", 0.7875, 0.1141, 0.4495], ["O", 0.1564, 0.6244, 0.4007], ["Mg", 0.0731, 0.3348, 0.4393], ["Mg", 0.6975, 0.6416, 0.5609], ["O", 0.7994, 0.7927, 0.2909], ["O", 0.43, 0.824, 0.7915], ["O", 0.4448, 0.0534, 0.6995], ["Hf", 0.7604, 0.9091, 0.6807], ["O", 0.1179, 0.8308, 0.6617], ["O", 0.9652, 0.6175, 0.2993], ["Mg", 0.8212, 0.2088, 0.6513], ["Hf", 0.3, 0.2999, 0.4617], ["O", 0.3099, 0.3736, 0.2873], ["Hf", 0.7965, 0.2596, 0.512], ["O", 0.3955, 0.0348, 0.568], ["O", 0.1363, 0.6876, 0.8733], ["Mg", 0.9276, 0.9799, 0.2801], ["O", 0.31, 0.2299, 0.3766], ["O", 0.5985, 0.9158, 0.2746], ["Hf", 0.5648, 0.6443, 0.4467], ["O", 0.742, 0.7511, 0.6345], ["O", 0.8583, 0.6197, 0.6869], ["O", 0.3954, 0.9603, 0.4545], ["O", 0.6061, 0.405, 0.7373], ["O", 0.8065, 0.4432, 0.5259], ["Mg", 0.2936, 0.0961, 0.2961], ["O", 0.5472, 0.761, 0.7001], ["O", 0.0511, 0.2736, 0.2538], ["O", 0.3983, 0.5638, 0.786], ["O", 0.5054, 0.2585, 0.3248], ["O", 0.6729, 0.0159, 0.6545], ["O", 0.4219, 0.234, 0.6273], ["O", 0.964, 0.1256, 0.8381], ["O", 0.4162, 0.3589, 0.5332], ["O", 0.7305, 0.6381, 0.473], ["O", 0.6793, 0.5199, 0.3325], ["Hf", 0.13, 0.2405, 0.3346], ["O", 0.0049, 0.3303, 0.3612], ["Mg", 0.7356, 0.4555, 0.445], ["O", 0.9037, 0.7009, 0.5617], ["O", 0.7749, 0.3492, 0.6693], ["O", 0.3077, 0.9841, 0.3551], ["O", 0.074, 0.1616, 0.4182], ["O", 0.2105, 0.6054, 0.5261], ["Mg", 0.5715, 0.2602, 0.6796], ["Mg", 0.4604, 0.958, 0.3062], ["O", 0.5413, 0.6456, 0.5327], ["O", 0.9132, 0.2471, 0.5754], ["Mg", 0.2467, 0.8262, 0.404], ["O", 0.9359, 0.015, 0.6301], ["Mg", 0.3688, 0.5975, 0.6855], ["Hf", 0.7952, 0.1945, 0.3514], ["Hf", 0.4966, 0.2349, 0.5443], ["Mg", 0.9854, 0.5004, 0.3628], ["O", 0.1226, 0.801, 0.4748], ["Hf", 0.9353, 0.7731, 0.4771], ["Hf", 0.2843, 0.0251, 0.6397], ["O", 0.4183, 0.8166, 0.364], ["Mg", 0.0458, 0.1129, 0.5607], ["O", 0.3362, 0.1443, 0.4762], ["O", 0.2315, 0.6369, 0.7106], ["Hf", 0.8651, 0.9355, 0.8135], ["O", 0.912, 0.6188, 0.4159], ["Hf", 0.4033, 0.7042, 0.5488], ["O", 0.2346, 0.585, 0.288], ["Mg", 0.5083, 0.92, 0.7112], ["O", 0.9215, 0.8508, 0.396], ["O", 0.6019, 0.2554, 0.4666], ["O", 0.2208, 0.0914, 0.7069], ["Mg", 0.3616, 0.3762, 0.612], ["Mg", 0.6382, 0.8007, 0.3226], ["Hf", 0.1139, 0.4199, 0.5694], ["Mg", 0.5426, 0.9956, 0.5903], ["O", 0.4424, 0.4701, 0.6875], ["Hf", 0.2239, 0.6799, 0.7909], ["Hf", 0.01, 0.2931, 0.7928], ["Hf", 0.4627, 0.4143, 0.3424], ["Hf", 0.8551, 0.6872, 0.3411], ["O", 0.034, 0.5254, 0.6121], ["Hf", 0.8483, 0.5084, 0.6098], ["O", 0.9461, 0.2094, 0.713], ["O", 0.1496, 0.0081, 0.5767], ["Hf", 0.0147, 0.7785, 0.7467], ["O", 0.1952, 0.2969, 0.7562], ["O", 0.9903, 0.4041, 0.4877], ["O", 0.9318, 0.9475, 0.501], ["Mg", 0.0724, 0.6024, 0.4773], ["Mg", 0.971, 0.5123, 0.8467], ["O", 0.651, 0.1975, 0.5739], ["O", 0.677, 0.8435, 0.4112], ["O", 0.3722, 0.0122, 0.2475], ["H", 0.0322, 0.645, 0.2694], ["H", 0.6475, 0.965, 0.2412], ["H", 0.9686, 0.2785, 0.2558], ["H", 0.4115, 0.0393, 0.2102], ["H", 0.4538, 0.255, 0.836], ["H", 0.7281, 0.4291, 0.8691], ["H", 0.4806, 0.4789, 0.8747], ["H", 0.1204, 0.763, 0.8744]]}, "definitions": "The barrier for holes is the channel's valence edge less the insulator's, and that for electrons is the insulator's conduction edge less the channel's. By our own rule, the glass's valence edge passes over one filled level for every 20 anions, which in oxides usually puts it 0.2 to 0.7 eV under the highest, and with nitrogen can put it further. Its conduction edge passes over up to as many empty levels that are spread over fewer than ten atoms.", "run_times": ["r²SCAN and HSE06 on the channel in our DFT code, 2 runs (3 to 12 atoms): 24 to 45 s each on 16 vCPUs (AMD EPYC, Intel Xeon).", "melt, quench and vibrations of the glass with PET-MAD, 6 runs (110 atoms): 1,648 to 2,528 s each on 4 vCPUs (AMD EPYC).", "r²SCAN relaxation of the glass in our DFT code, 6 runs (110 atoms): 123 to 495 s each on 16 vCPUs (AMD EPYC, Intel Xeon).", "levels of the glass in our DFT code, once with HSE06 and twice with dielectric-dependent PBE0, 6 runs (110 atoms): 381 to 506 s each on 16 vCPUs (AMD EPYC).", "melt and quench of the film with PET-MAD, 16 runs (142 atoms): 811 to 3,202 s each on 4 vCPUs (AMD EPYC, Intel Xeon).", "relaxation of the sheet on the film with PET-MAD and D3, 16 runs (178 atoms): 383 to 1,352 s each on 4 vCPUs (AMD EPYC).", "r²SCAN+rVV10 relaxation of the stack in our DFT code, 16 runs (178 atoms): 99 to 812 s each on 16 vCPUs (AMD EPYC, Intel Xeon)."]}